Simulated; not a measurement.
{"material": "Nb7B4C4", "space_group": "Immm (71)", "method": "Plane-wave PAW DFT in our DFT code, on a perfect, fully ordered crystal, which may really be disordered, or stable only at another pressure or temperature. The main method, r²SCAN, relaxed it at 0 K within its space group, and searched its primitive cell for a lower electronic or magnetic state. Its Fermi surface is in r²SCAN, PBEsol, LAK (the meta-GGA of Lebeda, Aschebrock and Kümmel), HSE06 and r²SCAN with spin–orbit coupling, all from that structure and any moments, with no further search. Spin–orbit coupling is left out unless it's named. The interpolated bands were cut into sheets at a row of energies, for a thermal mean at 295 K, and Chambers's formula was summed over the electrons' semiclassical orbits on them, without magnetic breakdown. Except in any section on phonons, the scattering isn't calculated. Every state is assumed to have either the same mean free path λ or the same relaxation time, whose size then cancels from the weak-field Hall coefficient. In r²SCAN, PBEsol, LAK, HSE06 and r²SCAN with spin–orbit coupling the sheets are the program's coarser ones, since the run with the usual ones failed. The Hall tensors for assumed scattering in r²SCAN, PBEsol, LAK, HSE06 and r²SCAN with spin–orbit coupling, at 295 K, and any bands' parts of them, come instead from further runs, in which our own code summed the weak-field limit of Chambers's formula over the sheets' triangles, with no orbits. Those sheets were cut at the usual accuracy, though in PBEsol, LAK, HSE06 and r²SCAN with spin–orbit coupling without the program's optional refinement.", "definitions": "The Hall tensor R is that of E = (R B) × J, and is negative for electrons. Its mean is a third of its trace. The Hall density is 1/|eR|, from that mean, and counts the carriers only for a single round pocket. ρλ is the resistivity times an equal path, and its mean is that of the mean conductivity. The Hall mobility is the size of the mean R over the mean resistivity, so in an anisotropic metal it mixes directions. It's left out where the anisotropy is extreme, or puts it above the mobility for every choice of axes. The ballistic conductance is per area of the named plane. x lies along a, y in the plane of a and b, and z at right angles to both.", "tests": "Our tests, as shares of a Hall tensor's largest component (or of 0.5e-10 m³/C, if that is more), for assumed scattering: in the main method, finer meshes and sheets moved about 4,000 metals' tensors at 0 K by a median 0.3%, about one in 100 by over 10%, and the worst by 56%. Our own sum over the triangles stands in for the orbits where the usual sheets failed, where ρλ differs over tenfold between directions, or where the tensors at 0 and 295 K lie very far apart. In PBEsol, VASP with BoltzTraP2 repeated 131 cells of up to 8 atoms within a median 2.5% for equal paths and 5% for equal times, though a tenth were over about 20% off, and the worst 73%. The finer settings moved the mean transverse magnetoresistance at 100 T nm by a median 0.3% of itself and up to 20%, where it's over 0.001%. HSE06's k-mesh is twice as coarse as the others', and neither it nor the phonons' meshes were tested.", "lab_check": "Our Hall coefficients missed their lab check, which was fixed beforehand for equal paths. In 15 nonmagnetic compounds at room temperature, two of them silicides and none an aluminide, the main method's differed from the measured ones by a median 59%, with one sign wrong, and 5 of 14 elements' signs were wrong too. For equal times the compounds' differed by 57%, with no sign wrong. With the phonons' own scattering they differed by 39%, with no sign wrong, in the 14 that gave a value. Most of the measurements are of films or were read off figures, and three doubtful ones were left out. Other studies of three of our worst misses, which we looked for only afterwards, differ from those used by up to tenfold and lie nearer to ours, so these figures may overstate our errors up to twofold.", "doubts": ["Some of these results are doubtful; see the notes after them."], "with_the_phonons'_scattering": "Its phonons weren't calculated, so its stability is unchecked too.", "Hall_coefficient_at_295_K_for_assumed_scattering_1e-10_m3_C": {"r²SCAN": {"equal_mean_free_paths": {"field along a": -6.7, "field along b": -7.09, "field along c": -2.67, "mean": -5.48}, "equal_relaxation_times": {"field along a": -5.8, "field along b": -6.17, "field along c": -4.34, "mean": -5.43}}, "PBEsol": {"equal_mean_free_paths": {"field along a": -6.88, "field along b": -7.6, "field along c": -2.66, "mean": -5.71}, "equal_relaxation_times": {"field along a": -6.16, "field along b": -6.26, "field along c": -4.29, "mean": -5.57}}, "LAK": {"equal_mean_free_paths": {"field along a": -6.75, "field along b": -6.74, "field along c": -2.65, "mean": -5.38}, "equal_relaxation_times": {"field along a": -5.89, "field along b": -6.02, "field along c": -4.37, "mean": -5.42}}, "HSE06": {"equal_mean_free_paths": {"field along a": -6.88, "field along b": -6.66, "field along c": -2.51, "mean": -5.35}, "equal_relaxation_times": {"field along a": -5.91, "field along b": -6.29, "field along c": -4.27, "mean": -5.49}}, "r²SCAN with spin–orbit coupling": {"equal_mean_free_paths": {"field along a": -5.96, "field along b": -7.29, "field along c": -2.84, "mean": -5.36}, "equal_relaxation_times": {"field along a": -5.51, "field along b": -6.05, "field along c": -4.38, "mean": -5.31}}}, "its_mean_for_equal_paths": {"sign": "All 5 methods with a value have it negative, though they share that assumption.", "range_across_methods_1e-10_m3_C": 0.36, "as_percent_of_their_mean_size": 6.6}, "from_that_mean": {"r²SCAN": {"sign": "as of electrons", "Hall_density_1e22_per_cm3": 1.14, "Hall_density_per_atom": 0.124, "Hall_mobility_for_each_nm_of_path_cm2_V_s": 2.73}, "PBEsol": {"sign": "as of electrons", "Hall_density_1e22_per_cm3": 1.09, "Hall_density_per_atom": 0.119, "Hall_mobility_for_each_nm_of_path_cm2_V_s": 2.84}, "LAK": {"sign": "as of electrons", "Hall_density_1e22_per_cm3": 1.16, "Hall_density_per_atom": 0.127, "Hall_mobility_for_each_nm_of_path_cm2_V_s": 2.68}, "HSE06": {"sign": "as of electrons", "Hall_density_1e22_per_cm3": 1.17, "Hall_density_per_atom": 0.128, "Hall_mobility_for_each_nm_of_path_cm2_V_s": 2.66}, "r²SCAN with spin–orbit coupling": {"sign": "as of electrons", "Hall_density_1e22_per_cm3": 1.16, "Hall_density_per_atom": 0.127, "Hall_mobility_for_each_nm_of_path_cm2_V_s": 2.63}}, "by_band_in_r²SCAN_for_equal_paths": {"about": "The bands near the Fermi level, upwards in energy, but for those with next to no part. Two that a screw axis sticks together on a face of the zone count as one.", "bands": [{"percent_of_the_conductivity": 23.9, "part_of_the_mean_Hall_coefficient_1e-10_m3_C": 0.426}, {"percent_of_the_conductivity": 19.5, "part_of_the_mean_Hall_coefficient_1e-10_m3_C": -0.967}, {"percent_of_the_conductivity": 19.4, "part_of_the_mean_Hall_coefficient_1e-10_m3_C": 1.53}, {"percent_of_the_conductivity": 18.1, "part_of_the_mean_Hall_coefficient_1e-10_m3_C": -1.65}, {"percent_of_the_conductivity": 17.0, "part_of_the_mean_Hall_coefficient_1e-10_m3_C": -3.65}, {"percent_of_the_conductivity": 2.0, "part_of_the_mean_Hall_coefficient_1e-10_m3_C": -1.17}]}, "magnetoresistance": {"about": "The rise of the resistivity in a field, in % and to no finer than 0.001, for equal paths. It depends only on the field times the path. A mean is over fields and currents along x, y and z. These values have no lab check.", "transverse_mean": {"r²SCAN": {"100 T nm": 3.9, "1000 T nm": 94.0}, "PBEsol": {"100 T nm": 3.9, "1000 T nm": 94.0}, "LAK": {"100 T nm": 3.9, "1000 T nm": 96.0}, "HSE06": {"100 T nm": 3.8, "1000 T nm": 92.0}, "r²SCAN with spin–orbit coupling": {"100 T nm": 3.5, "1000 T nm": 93.0}}, "longitudinal_mean": {"r²SCAN": {"100 T nm": 2.0, "1000 T nm": 25.0}, "PBEsol": {"100 T nm": 2.0, "1000 T nm": 25.0}, "LAK": {"100 T nm": 2.0, "1000 T nm": 26.0}, "HSE06": {"100 T nm": 2.0, "1000 T nm": 25.0}, "r²SCAN with spin–orbit coupling": {"100 T nm": 1.7, "1000 T nm": 24.0}}, "in_r²SCAN_at_100_T_nm": {"field along x": {"current along x": 0.93, "current along y": 2.5, "current along z": 6.6}, "field along y": {"current along x": 1.3, "current along y": 1.1, "current along z": 8.3}, "field along z": {"current along x": 2.3, "current along y": 2.6, "current along z": 4.0}}}, "Fermi_surface": {"r²SCAN": {"rho_lambda_1e-16_ohm_m2": {"along a": 13.9, "along b": 16.5, "along c": 59.3, "mean": 20.1}, "mean_speed_1e5_m_s": 5.92, "ballistic_conductance_1e15_S_m2": {"(001)": 0.158, "(100)": 0.475, "(010)": 0.421, "(110)": 0.431, "(101)": 0.473, "(011)": 0.42, "(111)": 0.43}}, "PBEsol": {"rho_lambda_1e-16_ohm_m2": {"along a": 13.9, "along b": 16.6, "along c": 59.2, "mean": 20.1}, "mean_speed_1e5_m_s": 5.62, "ballistic_conductance_1e15_S_m2": {"(001)": 0.157, "(100)": 0.477, "(010)": 0.42, "(110)": 0.43, "(101)": 0.475, "(011)": 0.418, "(111)": 0.429}}, "LAK": {"rho_lambda_1e-16_ohm_m2": {"along a": 14.0, "along b": 16.5, "along c": 59.4, "mean": 20.1}, "mean_speed_1e5_m_s": 5.99, "ballistic_conductance_1e15_S_m2": {"(001)": 0.158, "(100)": 0.473, "(010)": 0.422, "(110)": 0.431, "(101)": 0.471, "(011)": 0.421, "(111)": 0.43}}, "HSE06": {"rho_lambda_1e-16_ohm_m2": {"along a": 13.8, "along b": 16.6, "along c": 60.1, "mean": 20.1}, "mean_speed_1e5_m_s": 6.86, "ballistic_conductance_1e15_S_m2": {"(001)": 0.156, "(100)": 0.475, "(010)": 0.419, "(110)": 0.431, "(101)": 0.473, "(011)": 0.418, "(111)": 0.43}}, "r²SCAN with spin–orbit coupling": {"rho_lambda_1e-16_ohm_m2": {"along a": 14.0, "along b": 16.8, "along c": 61.1, "mean": 20.4}, "mean_speed_1e5_m_s": 5.84, "ballistic_conductance_1e15_S_m2": {"(001)": 0.154, "(100)": 0.471, "(010)": 0.415, "(110)": 0.426, "(101)": 0.469, "(011)": 0.414, "(111)": 0.425}}}, "at_0_K": {"Hall_coefficient_1e-10_m3_C": {"r²SCAN": {"equal_mean_free_paths": {"field along a": -7.38, "field along b": -7.02, "field along c": -2.47, "mean": -5.62}, "equal_relaxation_times": {"field along a": -5.99, "field along b": -5.95, "field along c": -4.24, "mean": -5.39}}}, "largest_change_of_a_component_with_finer_meshes_and_sheets_in_r²SCAN": {"equal_mean_free_paths": {"1e-10_m3_C": 0.022, "percent_of_the_largest_component": 0.3}, "equal_relaxation_times": {"1e-10_m3_C": 0.015, "percent_of_the_largest_component": 0.3}}}, "copper_calculated_likewise": {"Hall_coefficient_at_295_K_1e-10_m3_C": {"with_the_phonons'_scattering": {"r²SCAN": -0.399, "PBEsol": -0.389, "RPBE": -0.477}, "equal_mean_free_paths": {"r²SCAN": -0.357, "PBEsol": -0.358, "LAK": -0.35, "HSE06": -0.375}, "equal_relaxation_times": {"r²SCAN": -0.452, "PBEsol": -0.453, "LAK": -0.444, "HSE06": -0.472}}, "transverse_magnetoresistance_at_100_T_nm_percent": {"r²SCAN": 0.027, "PBEsol": 0.027, "LAK": 0.027, "HSE06": 0.028}}, "structure_in_r²SCAN": {"conventional_cell": {"lengths_A": [3.1479, 3.225, 32.3005], "angles_deg": [90.0, 90.0, 90.0]}, "primitive_vectors_A": [[-1.5739, 1.6125, 16.1503], [1.5739, -1.6125, 16.1503], [1.5739, 1.6125, -16.1503]], "fractional_sites": [["Nb", 0.0, 0.0, 0.0], ["Nb", 0.0815, 0.5815, 0.5], ["Nb", 0.9185, 0.4185, 0.5], ["Nb", 0.2142, 0.7142, 0.5], ["Nb", 0.7858, 0.2858, 0.5], ["Nb", 0.3527, 0.8527, 0.5], ["Nb", 0.6473, 0.1473, 0.5], ["B", 0.4717, 0.4717, 0.0], ["B", 0.5283, 0.5283, 0.0], ["B", 0.4424, 0.9424, 0.5], ["B", 0.5576, 0.0576, 0.5], ["C", 0.1473, 0.6473, 0.5], ["C", 0.8527, 0.3527, 0.5], ["C", 0.2849, 0.7849, 0.5], ["C", 0.7151, 0.2151, 0.5]]}, "notes_on_the_results": {"doubts": ["In HSE06 the program warned of a possible lower state, with a gap or unpaired spins, though true metals can get that warning too. None was searched for.", "In r²SCAN its ρλ differs 4.3-fold between directions, so a polycrystal's Hall coefficient can lie far from this mean."]}, "run_times": ["relaxation of the crystal in our DFT code, with no result as it ran out of memory: 154 s on 32 vCPUs (Intel Xeon).", "relaxation of the crystal in our DFT code, with no result as it ran out of memory: 334 s on one H100.", "relaxation of the crystal in our DFT code, with no result as it ran out of memory: 253 s on 60 vCPUs (AMD EPYC).", "r²SCAN relaxation of the crystal, with a search for lower electronic states, in our DFT code (15 atoms): 211 s on 32 vCPUs (AMD EPYC).", "r²SCAN Fermi sheets at 295 K, with their orbits in a magnetic field, in our DFT code, in which at least one calculation stopped for want of memory: 510 s on 16 vCPUs (Intel Xeon).", "r²SCAN Fermi sheets at 295 K, with their orbits in a magnetic field, in our DFT code (15 atoms): 323 s on 16 vCPUs (Intel Xeon).", "r²SCAN Fermi sheets at 0 K, with their orbits in a magnetic field, in our DFT code (15 atoms): 355 s on 16 vCPUs (Intel Xeon).", "PBEsol Fermi sheets at 295 K, with their orbits in a magnetic field, in our DFT code, in which at least one calculation stopped for want of memory: 323 s on 16 vCPUs (Intel Xeon).", "PBEsol Fermi sheets at 295 K, with their orbits in a magnetic field, in our DFT code (15 atoms): 282 s on 16 vCPUs (Intel Xeon).", "LAK Fermi sheets at 295 K, with their orbits in a magnetic field, in our DFT code, in which at least one calculation stopped for want of memory: 358 s on 16 vCPUs (AMD EPYC).", "LAK Fermi sheets at 295 K, with their orbits in a magnetic field, in our DFT code (15 atoms): 418 s on 16 vCPUs (Intel Xeon).", "HSE06 Fermi sheets at 295 K, with their orbits in a magnetic field, in our DFT code, in which at least one calculation stopped for want of memory: 3,290 s on 16 vCPUs (Intel Xeon).", "HSE06 Fermi sheets at 295 K, with their orbits in a magnetic field, in our DFT code (15 atoms): 279 s on 16 vCPUs (AMD EPYC).", "r²SCAN with spin–orbit coupling Fermi sheets at 295 K, with their orbits in a magnetic field, in our DFT code, in which at least one calculation stopped for want of memory, 2 runs: 678 to 859 s each on 16 vCPUs (Intel Xeon).", "r²SCAN with spin–orbit coupling Fermi sheets at 295 K, with their orbits in a magnetic field, in our DFT code, in which at least one calculation stopped for want of memory: 523 s on 32 vCPUs (Intel Xeon).", "r²SCAN with spin–orbit coupling Fermi sheets at 295 K, with their orbits in a magnetic field, in our DFT code (15 atoms): 291 s on 32 vCPUs (AMD EPYC).", "r²SCAN Fermi sheets at 0 K, with their orbits in a magnetic field, in our DFT code, in which at least one calculation stopped for want of memory: 705 s on 16 vCPUs (Intel Xeon).", "r²SCAN Fermi sheets at 0 K, with their orbits in a magnetic field, in our DFT code (15 atoms): 242 s on 32 vCPUs (Intel Xeon).", "r²SCAN Fermi sheets at 295 K, for the sum over their triangles, in our DFT code (15 atoms): 1,810 s on 16 vCPUs (Intel Xeon).", "PBEsol Fermi sheets at 295 K, for the sum over their triangles, in our DFT code (15 atoms): 217 s on 16 vCPUs (Intel Xeon).", "LAK Fermi sheets at 295 K, for the sum over their triangles, in our DFT code (15 atoms): 200 s on 16 vCPUs (AMD EPYC).", "HSE06 Fermi sheets at 295 K, for the sum over their triangles, in our DFT code (15 atoms): 709 s on 16 vCPUs (AMD EPYC).", "r²SCAN with spin–orbit coupling Fermi sheets at 295 K, for the sum over their triangles, in our DFT code, in which at least one calculation stopped for want of memory: 360 s on 16 vCPUs (AMD EPYC).", "r²SCAN with spin–orbit coupling Fermi sheets at 295 K, for the sum over their triangles, in our DFT code, in which at least one calculation stopped for want of memory: 307 s on 32 vCPUs (AMD EPYC).", "r²SCAN with spin–orbit coupling Fermi sheets at 295 K, for the sum over their triangles, in our DFT code (15 atoms): 308 s on 32 vCPUs (AMD EPYC)."]}